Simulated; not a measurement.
{"formula": "YCo2Sb2", "space_group": "I4/mmm", "property": "orbital make-up of the electronic states", "method": {"name": "r²SCAN, with Löwdin's projections of the states", "program": "our DFT code", "known_error": "In our tests on 61 crystals, our DFT code and VASP agreed within 0.05 eV on a centre and 1 point on a share nine times in ten, but another choice of orbitals often changes a share by 10 to 60% of itself, and typically moves a centre by 0.1 eV, or by 0.3 for an early metal's d and 0.7 for a metal's p."}, "notes": ["Our DFT code projects the states on free atoms' orbitals, made orthogonal by Löwdin's method, and our own script averages over energy, so counts and shares are approximate.", "A shell's centre is the mean energy of the middle 80% of its filled states, over all its element's atoms, and its marks are the means around their 10% and 90% points. Its count includes its share of the bonds, so a formally empty shell has one too.", "Energies are from the Fermi level, and states are counted down to −12 eV, or −17 for Y 4d, Sb 5s and Sb 5p. A shell may have gaps between its marks, so its centre is a mean and needn't be a level. Weight in a distant band can pull a mark far out, and the centre too.", "Densities of states are of both spins, and are converged to about 5%, except beside narrow peaks and in dips. Those at the Fermi level are averaged over about 0.1 eV, so beside a steep edge they take in its tail.", "The rest of the states lies in shells that aren't named, such as most elements' outer s, or in no orbital, as between the atoms. Most metals' empty p shells aren't projected on, so their neighbours' counts and shares take in part of that weight.", "The d shell of Y is wide enough to take in part of the neighbours' states, so its weight in the filled states and at the Fermi level can be too high.", "These states are calculated without spin–orbit coupling, which would split Sb 5p.", "The remaining notes are on the crystal's structure and ground state.", "r²SCAN puts the magnetic metals Cr, Fe and Co too low in energy beside many of their compounds, so one that has been made can seem unstable, most of all where that element is among its competing phases.", "r²SCAN can give a metal moments that are too large, or that the real one lacks, and can choose the wrong order."], "caution": "The crystal's structure or ground state is in some doubt; see the notes after the results.", "structure": {"cell": {"a": 4.254, "c": 10.653}, "sites": [["Y", "2a", 0, 0, 0], ["Co", "4d", 0, 0.5, 0.25], ["Sb", "4e", 0, 0, 0.366]], "relaxed_in": "r²SCAN", "starting_structure": "a guess, made by putting other elements into a known structure and scaling its cell"}, "values": {"filled_shells": {"Y 4d": {"electrons_per_atom": 2.2, "centre_eV": -2.65, "lower_mark_eV": null, "upper_mark_eV": -0.5}, "Co 3d": {"electrons_per_atom": 8.1, "centre_eV": -1.86, "lower_mark_eV": -3.8, "upper_mark_eV": -0.7}, "Sb 5s": {"electrons_per_atom": 1.5, "centre_eV": -10.69, "lower_mark_eV": -12.1, "upper_mark_eV": -6.7}, "Sb 5p": {"electrons_per_atom": 3.6, "centre_eV": -4.33, "lower_mark_eV": -6.5, "upper_mark_eV": -2.1}}, "states_at_the_fermi_level_per_eV_per_atom": 0.37, "mean_states_per_eV_per_atom_in_ranges_from_the_fermi_level": {"−1.5 to 0 eV": 1.2, "−0.3 to 0 eV": 0.44, "0 to 0.3 eV": 0.31, "0 to 1.5 eV": 0.53}, "shares_at_the_fermi_level_percent": {"Co 3d": 51, "Y 4d": 21, "Sb 5p": 16, "Sb 5s": 2, "the rest": 10}, "states_at_the_fermi_level_per_eV_per_atom_of_its_element": {"Y 4d": 0.39, "Co 3d": 0.46, "Sb 5s": 0.018, "Sb 5p": 0.15}}, "ground_state": {"method": "r²SCAN", "program": "our DFT code", "energy_above_hull_meV_per_atom": 239, "magnetic_order": "ferromagnetic", "kind_of_order_is_decided_in_this_method": false}, "notes_on_the_results": {"notes": ["Part of Y 4d lies far down, among the s bands, which pull its lower mark down to −8.3 eV, so that isn't given as a value.", "Within 1.5 eV of the Fermi level the density of states, per eV and atom and averaged over about 0.1 eV, is highest (2.27) at −1.25 eV. It stays above half of that from −1.58 to −0.68 eV, which reaches beyond those 1.5 eV. Within 1.5 eV of the Fermi level it is lowest (0.27) at +0.30 eV.", "The remaining notes are on the crystal's structure and ground state.", "The magnetic order is undecided, since the lowest states are too close to rank with confidence."]}, "run_times": {"this_property": ["Our DFT code, r²SCAN single point with density of states (5 atoms, 9×9×9 k-mesh, 17×17×17 k-mesh for the density of states, spin-polarised): 28 s on 16 vCPUs (AMD EPYC)."]}}